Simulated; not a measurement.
{"series": "The ions of YF₃₋ₙClₙ, in the gas", "what_changes": "the number of F ligands that Cl replaces, n", "about": "These values are gathered from the members' own records, and the series may have further members that aren't given here. A pair of members is compared in the methods that have both. The methods disagree on it if two put it in opposite orders, each by more than any stated margin, and it's otherwise too close to tell if one is within that margin. Signs are counted likewise. A percentage is null where the mean size is within the margin. Agreement between methods doesn't show that they're right.", "quantities": [{"quantity": "the vertical ionisation energy, in eV", "methods_and_checks": ["Single points in PySCF, in a triple-zeta basis with diffuse functions (quadruple zeta for CCSD(T)), on ωB97X-D3(BJ) structures, with a shared spin–orbit shift and, unless the value is vertical, zero-point energy. A member may never have been made. The check that follows covers only the members that are marked as within it. On 24 measured vertical ionisation energies of transition metals' compounds (d⁰ and d¹⁰ halides and oxides, metallocenes and two carbonyls), ωB97M-V is off by a mean of 0.22 eV (2.3%), which passes the limit of 5% that was set beforehand, as do its trends."], "members": [{"member": "YF3", "ωB97M-V": 13.46, "PBE0-D3(BJ)": 12.85, "r²SCAN-D4": 12.29, "B2GP-PLYP-D3(BJ)": 13.4, "CCSD(T)": 13.8}, {"member": "YFCl2", "ωB97M-V": 11.61, "PBE0-D3(BJ)": 11.12, "r²SCAN-D4": 10.89, "B2GP-PLYP-D3(BJ)": 11.44, "CCSD(T)": 11.68}, {"member": "YCl3", "ωB97M-V": 11.57, "PBE0-D3(BJ)": 10.98, "r²SCAN-D4": 10.68, "B2GP-PLYP-D3(BJ)": 11.35, "CCSD(T)": 11.66}], "agreement": {"margin": 0.05, "all methods": {"on_each_member's_sign": {"agree": 3, "disagree": 0}, "on_each_pair's_order": {"agree": 2, "disagree": 0, "too_close_to_tell": 1}}, "PBE0-D3(BJ) against ωB97M-V": {"on_each_member's_sign": {"agree": 3, "disagree": 0}, "on_each_pair's_order": {"agree": 2, "disagree": 0, "too_close_to_tell": 1}, "mean_difference": -0.563, "mean_absolute_difference_as_percent_of_the_mean_size": 4.6, "mean_absolute_difference_in_changes_between_members_as_percent_of_their_mean_size": 6.3}, "r²SCAN-D4 against ωB97M-V": {"on_each_member's_sign": {"agree": 3, "disagree": 0}, "on_each_pair's_order": {"agree": 2, "disagree": 0, "too_close_to_tell": 1}, "mean_difference": -0.927, "mean_absolute_difference_as_percent_of_the_mean_size": 7.6, "mean_absolute_difference_in_changes_between_members_as_percent_of_their_mean_size": 23.8}, "B2GP-PLYP-D3(BJ) against ωB97M-V": {"on_each_member's_sign": {"agree": 3, "disagree": 0}, "on_each_pair's_order": {"agree": 2, "disagree": 0, "too_close_to_tell": 1}, "mean_difference": -0.15, "mean_absolute_difference_as_percent_of_the_mean_size": 1.2, "mean_absolute_difference_in_changes_between_members_as_percent_of_their_mean_size": 8.5}, "CCSD(T) against ωB97M-V": {"on_each_member's_sign": {"agree": 3, "disagree": 0}, "on_each_pair's_order": {"agree": 2, "disagree": 0, "too_close_to_tell": 1}, "mean_difference": 0.167, "mean_absolute_difference_as_percent_of_the_mean_size": 1.4, "mean_absolute_difference_in_changes_between_members_as_percent_of_their_mean_size": 14.3}}}, {"quantity": "the adiabatic ionisation energy, in eV", "methods_and_checks": ["Single points in PySCF, in a triple-zeta basis with diffuse functions (quadruple zeta for CCSD(T)), on ωB97X-D3(BJ) structures, with a shared spin–orbit shift and, unless the value is vertical, zero-point energy. A member may never have been made. Each ion has the lowest form that any start reached. Other isomers weren't searched for, and may lie lower. The check that follows covers only the members that are marked as within it. On 23 measured adiabatic ionisation energies of transition metals' compounds (small oxides, carbonyls, Cp compounds and three monofluorides), ωB97M-V is off by a mean of 0.22 eV (2.9%), which passes the limit of 5% that was set beforehand, as do its trends."], "members": [{"member": "YF3", "note": "It's within the check.", "ωB97M-V": 12.32, "PBE0-D3(BJ)": 12.15, "r²SCAN-D4": 11.91, "B2GP-PLYP-D3(BJ)": 12.53, "CCSD(T)": 12.63}, {"member": "YFCl2", "ωB97M-V": 10.51, "PBE0-D3(BJ)": 10.33, "r²SCAN-D4": 10.24, "B2GP-PLYP-D3(BJ)": 10.53, "CCSD(T)": 10.63}, {"member": "YCl3", "ωB97M-V": 10.6, "PBE0-D3(BJ)": 10.4, "r²SCAN-D4": 10.32, "B2GP-PLYP-D3(BJ)": 10.6, "CCSD(T)": 10.72}], "agreement": {"margin": 0.05, "all methods": {"on_each_member's_sign": {"agree": 3, "disagree": 0}, "on_each_pair's_order": {"agree": 3, "disagree": 0}}, "PBE0-D3(BJ) against ωB97M-V": {"on_each_member's_sign": {"agree": 3, "disagree": 0}, "on_each_pair's_order": {"agree": 3, "disagree": 0}, "mean_difference": -0.183, "mean_absolute_difference_as_percent_of_the_mean_size": 1.6, "mean_absolute_difference_in_changes_between_members_as_percent_of_their_mean_size": 1.7}, "r²SCAN-D4 against ωB97M-V": {"on_each_member's_sign": {"agree": 3, "disagree": 0}, "on_each_pair's_order": {"agree": 3, "disagree": 0}, "mean_difference": -0.32, "mean_absolute_difference_as_percent_of_the_mean_size": 2.9, "mean_absolute_difference_in_changes_between_members_as_percent_of_their_mean_size": 7.7}, "B2GP-PLYP-D3(BJ) against ωB97M-V": {"on_each_member's_sign": {"agree": 3, "disagree": 0}, "on_each_pair's_order": {"agree": 3, "disagree": 0}, "mean_difference": 0.0767, "mean_absolute_difference_as_percent_of_the_mean_size": 0.7, "mean_absolute_difference_in_changes_between_members_as_percent_of_their_mean_size": 11.6}, "CCSD(T) against ωB97M-V": {"on_each_member's_sign": {"agree": 3, "disagree": 0}, "on_each_pair's_order": {"agree": 3, "disagree": 0}, "mean_difference": 0.183, "mean_absolute_difference_as_percent_of_the_mean_size": 1.6, "mean_absolute_difference_in_changes_between_members_as_percent_of_their_mean_size": 10.5}}}, {"quantity": "the adiabatic electron affinity, in eV", "methods_and_checks": ["Single points in PySCF, in a triple-zeta basis with diffuse functions (quadruple zeta for CCSD(T)), on ωB97X-D3(BJ) structures, with a shared spin–orbit shift and, unless the value is vertical, zero-point energy. A member may never have been made. Each ion has the lowest form that any start reached. Other isomers weren't searched for, and may lie lower. The check that follows covers only the members that are marked as within it. On 36 measured adiabatic electron affinities of transition metals' compounds (mostly oxides and carbonyls, with only two halides), ωB97M-V is off by a mean of 0.20 eV (9.8%), which passes the limit of 12% that was set beforehand, as do its trends."], "members": [{"member": "YF3", "ωB97M-V": 0.9, "PBE0-D3(BJ)": 1.06, "r²SCAN-D4": 1.06, "B2GP-PLYP-D3(BJ)": 1.04, "CCSD(T)": 1.06}, {"member": "YFCl2", "ωB97M-V": 1.26, "PBE0-D3(BJ)": 1.38, "r²SCAN-D4": 1.4, "B2GP-PLYP-D3(BJ)": 1.36, "CCSD(T)": 1.39}, {"member": "YCl3", "ωB97M-V": 1.45, "PBE0-D3(BJ)": 1.54, "r²SCAN-D4": 1.59, "B2GP-PLYP-D3(BJ)": 1.52, "CCSD(T)": 1.55}], "agreement": {"margin": 0.05, "all methods": {"on_each_member's_sign": {"agree": 3, "disagree": 0}, "on_each_pair's_order": {"agree": 3, "disagree": 0}}, "PBE0-D3(BJ) against ωB97M-V": {"on_each_member's_sign": {"agree": 3, "disagree": 0}, "on_each_pair's_order": {"agree": 3, "disagree": 0}, "mean_difference": 0.123, "mean_absolute_difference_as_percent_of_the_mean_size": 10.2, "mean_absolute_difference_in_changes_between_members_as_percent_of_their_mean_size": 12.7}, "r²SCAN-D4 against ωB97M-V": {"on_each_member's_sign": {"agree": 3, "disagree": 0}, "on_each_pair's_order": {"agree": 3, "disagree": 0}, "mean_difference": 0.147, "mean_absolute_difference_as_percent_of_the_mean_size": 12.2, "mean_absolute_difference_in_changes_between_members_as_percent_of_their_mean_size": 3.6}, "B2GP-PLYP-D3(BJ) against ωB97M-V": {"on_each_member's_sign": {"agree": 3, "disagree": 0}, "on_each_pair's_order": {"agree": 3, "disagree": 0}, "mean_difference": 0.103, "mean_absolute_difference_as_percent_of_the_mean_size": 8.6, "mean_absolute_difference_in_changes_between_members_as_percent_of_their_mean_size": 12.7}, "CCSD(T) against ωB97M-V": {"on_each_member's_sign": {"agree": 3, "disagree": 0}, "on_each_pair's_order": {"agree": 3, "disagree": 0}, "mean_difference": 0.13, "mean_absolute_difference_as_percent_of_the_mean_size": 10.8, "mean_absolute_difference_in_changes_between_members_as_percent_of_their_mean_size": 10.9}}}, {"quantity": "the peak of the total cross section for ionisation by electrons, in Å²", "methods_and_checks": ["The binary-encounter-Bethe (BEB) model, on PySCF's Hartree–Fock orbitals with its threshold moved to DFT's ionisation energy, or on G₀W₀'s levels from ωB97X-D3(BJ). Both have core potentials beyond Ne. On 1 measured peak cross section of a transition metal's compound, BEB on Hartree–Fock's levels is off by 0.30 Å² (2.0%), but that is too few to judge."], "members": [{"member": "YF3", "BEB on Hartree–Fock's levels": 6.59, "BEB on G₀W₀'s levels": 7.66}, {"member": "YFCl2", "BEB on Hartree–Fock's levels": 10.8, "BEB on G₀W₀'s levels": 12.1}, {"member": "YCl3", "BEB on Hartree–Fock's levels": 13.1, "BEB on G₀W₀'s levels": 14.6}], "agreement": {"BEB on G₀W₀'s levels against BEB on Hartree–Fock's levels": {"on_each_member's_sign": {"agree": 3, "disagree": 0}, "on_each_pair's_order": {"agree": 3, "disagree": 0}, "mean_difference": 1.29, "mean_absolute_difference_as_percent_of_the_mean_size": 12.7, "mean_absolute_difference_in_changes_between_members_as_percent_of_their_mean_size": 6.6}}}, {"quantity": "the mean static electronic polarisability, in Å³", "methods_and_checks": ["ωB97M-V without its VV10 term, in PySCF, with all electrons in x2c-TZVPPall and diffuse functions. The polarisability is the electronic part alone, from the dipole in small static fields. The check that follows covers only the members that are marked as within it. On 16 measured polarisabilities (of hydrides, halides, three metallocenes and OsO4), ωB97M-V is off by a mean of 0.31 Å³ (3.6%), which passes the limit of 6% that was set beforehand, as do its trends."], "members": [{"member": "YF3", "ωB97M-V": 4.56}, {"member": "YFCl2", "ωB97M-V": 9.32}, {"member": "YCl3", "ωB97M-V": 11.7}]}]}